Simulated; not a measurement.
{"formula": "GaSe", "space_group": "P6_3mc", "property": "infrared spectrum", "method": {"name": "r²SCAN+rVV10, from the harmonic vibrations at Γ and the Born charges, with the response to a field in r²SCAN", "program": "dft", "known_error": "In our tests of r²SCAN on 200 measured infrared and Raman lines of 41 crystals, half of the frequencies were within 1.6% and nine in ten within 7%, soft ones worst, but no intensity was compared with a measurement."}, "notes": ["By symmetry, the optical modes are 8E2, seen in Raman spectra alone; 7A1 + 7E1, seen in both Raman and infrared spectra; and 8B1, seen in neither.", "Only a few kinds of bond are examined in naming a mode's motion, so it may also stretch others.", "The lines are at their harmonic, transverse frequencies. Stability away from Γ wasn't calculated. Intensities are areas, averaged over directions and for a mole of the formula as it's written. A relative one has the largest as 100, and is null where symmetry forbids the line. Brackets give the direction of the field that is absorbed. Only the main shares of the kinetic energy are given.", "The remaining notes are on the crystal's structure and ground state.", "The gap in r²SCAN+rVV10 is typically 20 to 30% too narrow, by our tests."], "caution": "Some of these results are doubtful; see the notes after them.", "structure": {"cell": {"a": 3.755, "c": 32.175}, "sites": [["Ga", "2a", 0, 0, 0], ["Ga", "2a", 0, 0, 0.0756], ["Ga", "2b", "1/3", "2/3", 0.2496], ["Ga", "2b", "1/3", "2/3", 0.3252], ["Se", "2a", 0, 0, 0.2137], ["Se", "2a", 0, 0, 0.3612], ["Se", "2b", "1/3", "2/3", 0.464], ["Se", "2b", "1/3", "2/3", 0.6116]], "relaxed_in": "r²SCAN+rVV10", "starting_structure": "a measured one from the Crystallography Open Database"}, "values": {"infrared_active_lines": 14, "strongest_line_cm-1": 213, "its_intensity_km_per_mol": 227, "total_intensity_km_per_mol": 280, "highest_polar_longitudinal_frequency_cm-1": 310, "lines": [{"frequency_cm-1": 13, "symmetry": "E2", "relative_intensity": null, "raman_active": true, "kinetic_energy": "Se 53%, Ga 47%"}, {"frequency_cm-1": 13, "symmetry": "E2", "relative_intensity": null, "raman_active": true, "kinetic_energy": "Se 53%, Ga 47%"}, {"frequency_cm-1": 19, "symmetry": "E1 (⊥ c)", "relative_intensity": 0, "raman_active": true, "kinetic_energy": "Se 52%, Ga 48%"}, {"frequency_cm-1": 24, "symmetry": "B1", "relative_intensity": null, "raman_active": false, "kinetic_energy": "Se 53%, Ga 47%"}, {"frequency_cm-1": 25, "symmetry": "B1", "relative_intensity": null, "raman_active": false, "kinetic_energy": "Se 53%, Ga 47%"}, {"frequency_cm-1": 36, "symmetry": "A1 (∥ c)", "relative_intensity": 0, "raman_active": true, "kinetic_energy": "Se 52%, Ga 48%"}, {"frequency_cm-1": 57, "symmetry": "E1 (⊥ c)", "relative_intensity": 0, "raman_active": true, "kinetic_energy": "Se 53%, Ga 47%"}, {"frequency_cm-1": 58, "symmetry": "E2", "relative_intensity": null, "raman_active": true, "kinetic_energy": "Se 53%, Ga 47%"}, {"frequency_cm-1": 58, "symmetry": "E2", "relative_intensity": null, "raman_active": true, "kinetic_energy": "Se 53%, Ga 47%"}, {"frequency_cm-1": 59, "symmetry": "E1 (⊥ c)", "relative_intensity": 0, "raman_active": true, "kinetic_energy": "Se 53%, Ga 47%"}, {"frequency_cm-1": 129, "symmetry": "A1 (∥ c)", "relative_intensity": 0, "raman_active": true, "kinetic_energy": "Se 85%, Ga 15%"}, {"frequency_cm-1": 132, "symmetry": "B1", "relative_intensity": null, "raman_active": false, "kinetic_energy": "Se 85%, Ga 15%"}, {"frequency_cm-1": 132, "symmetry": "B1", "relative_intensity": null, "raman_active": false, "kinetic_energy": "Se 85%, Ga 15%"}, {"frequency_cm-1": 135, "symmetry": "A1 (∥ c)", "relative_intensity": 0, "raman_active": true, "kinetic_energy": "Se 85%, Ga 15%"}, {"frequency_cm-1": 208, "symmetry": "E1 (⊥ c)", "relative_intensity": 0, "raman_active": true, "kinetic_energy": "Ga 53%, Se 47%", "motion": "stretches Ga–Se"}, {"frequency_cm-1": 208, "symmetry": "E2", "relative_intensity": null, "raman_active": true, "kinetic_energy": "Ga 53%, Se 47%", "motion": "stretches Ga–Se"}, {"frequency_cm-1": 208, "symmetry": "E2", "relative_intensity": null, "raman_active": true, "kinetic_energy": "Ga 53%, Se 47%", "motion": "stretches Ga–Se"}, {"frequency_cm-1": 208, "symmetry": "E1 (⊥ c)", "relative_intensity": 0, "raman_active": true, "kinetic_energy": "Ga 53%, Se 47%", "motion": "stretches Ga–Se"}, {"frequency_cm-1": 213, "symmetry": "E1 (⊥ c)", "relative_intensity": 100, "raman_active": true, "kinetic_energy": "Ga 53%, Se 47%", "motion": "stretches Ga–Se"}, {"frequency_cm-1": 213, "symmetry": "E2", "relative_intensity": null, "raman_active": true, "kinetic_energy": "Ga 53%, Se 47%", "motion": "stretches Ga–Se"}, {"frequency_cm-1": 214, "symmetry": "E2", "relative_intensity": null, "raman_active": true, "kinetic_energy": "Ga 53%, Se 47%", "motion": "stretches Ga–Se"}, {"frequency_cm-1": 214, "symmetry": "E1 (⊥ c)", "relative_intensity": 14, "raman_active": true, "kinetic_energy": "Ga 52%, Se 48%", "motion": "stretches Ga–Se"}, {"frequency_cm-1": 239, "symmetry": "A1 (∥ c)", "relative_intensity": 9, "raman_active": true, "kinetic_energy": "Ga 53%, Se 47%", "motion": "stretches Ga–Se"}, {"frequency_cm-1": 247, "symmetry": "B1", "relative_intensity": null, "raman_active": false, "kinetic_energy": "Ga 53%, Se 47%", "motion": "stretches Ga–Se"}, {"frequency_cm-1": 247, "symmetry": "B1", "relative_intensity": null, "raman_active": false, "kinetic_energy": "Ga 52%, Se 48%", "motion": "stretches Ga–Se"}, {"frequency_cm-1": 247, "symmetry": "A1 (∥ c)", "relative_intensity": 0, "raman_active": true, "kinetic_energy": "Ga 52%, Se 48%", "motion": "stretches Ga–Se"}, {"frequency_cm-1": 309, "symmetry": "A1 (∥ c)", "relative_intensity": 0, "raman_active": true, "kinetic_energy": "Ga 85%, Se 15%"}, {"frequency_cm-1": 309, "symmetry": "B1", "relative_intensity": null, "raman_active": false, "kinetic_energy": "Ga 85%, Se 15%"}, {"frequency_cm-1": 310, "symmetry": "B1", "relative_intensity": null, "raman_active": false, "kinetic_energy": "Ga 85%, Se 15%"}, {"frequency_cm-1": 310, "symmetry": "A1 (∥ c)", "relative_intensity": 0, "raman_active": true, "kinetic_energy": "Ga 85%, Se 15%"}]}, "ground_state": {"method": "r²SCAN+rVV10", "program": "dft", "energy_above_hull_meV_per_atom": 0, "magnetic_order": "none"}, "notes_on_the_results": {"notes": ["The Born charges, as means over directions and each element's atoms, are 1.78 for Ga and −1.78 for Se. A line's dipole needn't follow from the mean Born charges, since their principal values run from 0.88 to 2.24 for Ga and from −2.23 to −0.87 for Se.", "The lowest vibration at Γ, at 13 cm⁻¹, is too near zero to tell whether the crystal would distort."]}, "run_times": {"this_property": ["r²SCAN+rVV10 finite-difference Γ-point phonons with their ground state (16 atoms, 64 k-points): 8 s on one H100 GPU.", "r²SCAN DFPT permittivity and Born charges with their ground state (16 atoms, 64 k-points, 288-point k-mesh for the density and further k-points of its own for the field's response): 2.4 min on 16 vCPUs (AMD EPYC).", "Together these used 38 vCPU-minutes and 8 s of an H100."]}}